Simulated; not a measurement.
{"formula": "Ba3SrCa2Mo2O12", "space_group": "P-4m2", "property": "phonon spectrum", "method": {"name": "harmonic phonons by finite displacements in r²SCAN", "program": "Our DFT code for the forces and phonopy 4.13 for the interpolation, with our own scripts for the force constants and sums", "known_error": "In our tests of r²SCAN, 11 of 136 crystals with a measured structure had an imaginary mode, and in 7 crystals whose lowest mode was at 20i to 73i cm⁻¹, VASP's lay within 9 cm⁻¹ of it."}, "notes": ["The force constants are from frozen waves at 6 distinct wavevectors, on a superlattice that is at least 11 Å across.", "The LO–TO splitting is from Born charges and ε∞ found by perturbation theory in our DFT code with r²SCAN.", "The zone's boundary is listed only where a wave doubles the cell.", "The dispersion's lines are in the reciprocal axes of the conventional cell, and run from Γ up to the wave that doubles the primitive cell. A point with * is interpolated, which is least sure for the lowest branches, and can make a real mode imaginary. At ζ = 0 the longitudinal modes have their shift for that direction.", "A negative frequency is an imaginary one.", "The remaining notes are on the crystal's structure and ground state.", "The gap in r²SCAN is typically 20 to 30% too narrow, by our tests."], "caution": "Some of these results are doubtful; see the notes after them.", "structure": {"cell": {"a": 5.909, "c": 8.354}, "sites": [["Ba", "1a", 0, 0, 0], ["Ba", "1b", 0.5, 0.5, 0], ["Ba", "1c", 0.5, 0.5, 0.5], ["Sr", "1d", 0, 0, 0.5], ["Ca", "2g", 0, 0.5, 0.2493], ["Mo", "2g", 0, 0.5, 0.7463], ["O", "2g", 0, 0.5, 0.5184], ["O", "2g", 0, 0.5, 0.9771], ["O", "8l", 0.2281, 0.2693, 0.7462]], "relaxed_in": "r²SCAN", "starting_structure": "a calculated one from the Materials Project"}, "values": {"has_imaginary_modes": true, "most_imaginary_frequency_cm-1": -120, "most_imaginary_at": "Γ", "highest_frequency_cm-1": 823, "optical_frequencies_at_gamma_cm-1": [-120, -120, -117, -93, -34, -34, 49, 72, 72, 78, 82, 82, 98, 98, 100, 101, 101, 130, 142, 147, 147, 159, 161, 161, 188, 188, 204, 247, 247, 249, 251, 251, 259, 340, 340, 341, 368, 368, 375, 375, 402, 403, 403, 427, 437, 563, 566, 572, 580, 580, 587, 589, 589, 609, 709, 811, 823], "frequencies_at_zone_boundary_cm-1": {"M": [-116, -69, -37, 24, 24, 63, 64, 70, 70, 73, 73, 77, 82, 100, 100, 111, 128, 128, 140, 145, 146, 150, 150, 154, 183, 189, 189, 192, 202, 206, 249, 250, 250, 251, 257, 261, 367, 368, 368, 368, 372, 376, 376, 380, 426, 428, 437, 437, 564, 564, 575, 586, 589, 589, 601, 608, 707, 707, 812, 812], "Z": [-107, -105, -75, -75, 7, 7, 45, 45, 60, 60, 70, 70, 75, 81, 81, 81, 98, 102, 102, 103, 107, 107, 175, 178, 178, 178, 183, 185, 185, 185, 250, 250, 253, 253, 273, 278, 348, 348, 350, 350, 389, 389, 396, 396, 409, 409, 421, 421, 568, 569, 570, 584, 584, 586, 586, 591, 719, 753, 817, 820], "A": [-86, -37, 32, 32, 63, 69, 69, 69, 75, 75, 75, 82, 84, 88, 104, 104, 123, 130, 135, 135, 143, 143, 152, 152, 191, 191, 195, 196, 200, 212, 254, 258, 260, 261, 294, 294, 338, 338, 366, 369, 369, 371, 371, 374, 426, 428, 436, 436, 564, 564, 586, 587, 590, 590, 594, 598, 722, 722, 811, 811], "R": [-80, -47, -32, -27, 39, 44, 59, 70, 71, 72, 73, 74, 78, 78, 81, 89, 100, 101, 117, 119, 120, 124, 134, 137, 182, 186, 218, 219, 220, 220, 280, 281, 281, 281, 286, 287, 321, 322, 323, 325, 383, 384, 384, 385, 402, 404, 431, 433, 563, 565, 565, 571, 586, 590, 593, 593, 759, 759, 816, 816], "X": [-78, -43, -38, -38, 37, 55, 61, 63, 65, 71, 71, 72, 78, 81, 85, 92, 104, 104, 119, 120, 120, 121, 164, 165, 167, 178, 199, 200, 217, 218, 257, 258, 278, 279, 287, 289, 321, 321, 353, 354, 371, 376, 386, 387, 417, 417, 426, 429, 564, 570, 570, 571, 587, 590, 596, 596, 744, 745, 815, 815]}, "dispersion_cm-1": {"(ζ, 0, 0)": {"ζ = 0": [-120, -120, -117, -93, -34, 0, 0, 0, 27, 49, 72, 72, 78, 82, 91, 98, 100, 100, 101, 130, 135, 142, 147, 149, 159, 161, 161, 188, 188, 204, 247, 249, 250, 251, 259, 327, 340, 341, 368, 368, 375, 375, 394, 402, 403, 405, 427, 437, 563, 566, 572, 580, 581, 587, 589, 609, 709, 745, 811, 823], "ζ = 1/4*": [-107, -96, -85, -64, -24, 32, 38, 50, 53, 71, 74, 74, 80, 85, 88, 103, 104, 106, 106, 126, 131, 137, 144, 154, 159, 173, 180, 186, 205, 210, 252, 255, 260, 267, 273, 311, 325, 344, 358, 360, 366, 374, 394, 398, 404, 413, 426, 436, 566, 566, 570, 576, 585, 589, 592, 603, 723, 748, 811, 821], "ζ = 1/2": [-78, -43, -38, -38, 37, 55, 61, 63, 65, 71, 71, 72, 78, 81, 85, 92, 104, 104, 119, 120, 120, 121, 164, 165, 167, 178, 199, 200, 217, 218, 257, 258, 278, 279, 287, 289, 321, 321, 353, 354, 371, 376, 386, 387, 417, 417, 426, 429, 564, 570, 570, 571, 587, 590, 596, 596, 744, 745, 815, 815]}, "(ζ, ζ, 0)": {"ζ = 0": [-120, -120, -117, -93, -34, 0, 0, 0, 27, 49, 72, 72, 78, 82, 91, 98, 100, 100, 101, 130, 135, 142, 147, 149, 159, 161, 161, 188, 188, 204, 247, 249, 250, 251, 259, 327, 340, 341, 368, 368, 375, 375, 394, 402, 403, 405, 427, 437, 563, 566, 572, 580, 581, 587, 589, 609, 709, 745, 811, 823], "ζ = 1/4*": [-112, -52, -39, -10, 28, 31, 45, 60, 61, 72, 75, 76, 80, 84, 88, 98, 103, 105, 107, 129, 134, 143, 152, 172, 181, 181, 183, 191, 197, 207, 252, 255, 256, 259, 274, 291, 335, 344, 349, 367, 369, 372, 394, 395, 408, 420, 428, 437, 564, 566, 575, 578, 588, 590, 594, 599, 721, 740, 811, 819], "ζ = 1/2": [-116, -69, -37, 24, 24, 63, 64, 70, 70, 73, 73, 77, 82, 100, 100, 111, 128, 128, 140, 145, 146, 150, 150, 154, 183, 189, 189, 192, 202, 206, 249, 250, 250, 251, 257, 261, 367, 368, 368, 368, 372, 376, 376, 380, 426, 428, 437, 437, 564, 564, 575, 586, 589, 589, 601, 608, 707, 707, 812, 812]}, "(0, 0, ζ)": {"ζ = 0": [-120, -120, -117, -93, -34, -34, 0, 0, 0, 64, 72, 72, 82, 82, 89, 98, 98, 101, 101, 130, 138, 142, 147, 147, 159, 161, 161, 188, 188, 204, 247, 247, 251, 251, 259, 328, 340, 340, 368, 368, 375, 375, 393, 403, 403, 405, 427, 437, 563, 566, 572, 580, 580, 589, 589, 609, 699, 752, 812, 823], "ζ = 1/4*": [-114, -105, -105, -97, -33, -33, 32, 32, 61, 68, 68, 68, 80, 80, 86, 96, 96, 101, 101, 121, 127, 127, 152, 166, 166, 166, 166, 190, 190, 199, 248, 248, 252, 252, 258, 313, 342, 342, 359, 359, 382, 382, 397, 400, 400, 410, 422, 432, 565, 567, 571, 582, 582, 588, 588, 600, 709, 753, 814, 822], "ζ = 1/2": [-107, -105, -75, -75, 7, 7, 45, 45, 60, 60, 70, 70, 75, 81, 81, 81, 98, 102, 102, 103, 107, 107, 175, 178, 178, 178, 183, 185, 185, 185, 250, 250, 253, 253, 273, 278, 348, 348, 350, 350, 389, 389, 396, 396, 409, 409, 421, 421, 568, 569, 570, 584, 584, 586, 586, 591, 719, 753, 817, 820]}}, "density_of_states": {"bin_width_cm-1": 50, "percent_of_modes": [4, 16, 11, 8, 5, 10, 5, 9, 7, 0, 0, 13, 0, 0, 3, 1, 3], "percent_imaginary": 6.3}, "mean_frequency_cm-1": null, "zero_point_energy_meV_per_atom": null, "vibrational_entropy_J_per_K_mol_atoms": null, "isochoric_heat_capacity_J_per_K_mol_atoms": null}, "ground_state": {"method": "r²SCAN", "program": "our DFT code", "energy_above_hull_meV_per_atom": 18, "magnetic_order": "none"}, "notes_on_the_results": {"notes": ["There are imaginary modes at 6 of the 6 wavevectors that were calculated. The lowest calculated mode is 120i cm⁻¹ at Γ. It has 99% of its kinetic energy on O. O moves furthest. So the crystal would distort at 0 K, unless zero-point motion prevents it. Heat can make such a structure stable, which harmonic phonons can't show.", "The optical frequencies at Γ are without the shift of the longitudinal modes, which takes none above the highest.", "The sums over the modes don't count as values, since they need every mode to be real. With every imaginary mode, which is 6.3% of all, taken as a real one of the same size, the sums over the zone give a mean frequency of 287 cm⁻¹, a zero-point energy of 53.4 meV per atom, and at 298 K an entropy of 28.3 and a heat capacity of 20.5 J/(K·mol of atoms). The lowest gap in the spectrum runs from 220 to 247 cm⁻¹."]}, "run_times": {"this_property": ["Our DFT code, r²SCAN single point (20 atoms, 128 k-points): 32 s on 4 vCPUs (AMD EPYC).", "Our DFT code, r²SCAN single point, 84 runs: from 15 s (20 atoms, 128 k-points) to 50 s (40 atoms, 64 k-points) on 16 vCPUs (AMD EPYC), summing to 47 min.", "Our DFT code, r²SCAN DFPT permittivity and Born charges with their ground state (20 atoms, 64 k-points, further k-points of its own for the field's response): 22 s on 16 vCPUs (AMD EPYC).", "phonopy, phonon spectrum and thermal properties from given force constants (20 atoms): 6 s on 4 vCPUs (Intel Xeon).", "phonopy, phonon density of states from given force constants (20 atoms): 2 s on 4 vCPUs (Intel Xeon).", "phonopy, phonon dispersion from given force constants (20 atoms): 2 s on 4 vCPUs (Intel Xeon).", "Together these used 13 vCPU-hours."]}}